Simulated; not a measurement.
{"formula": "Ca3CuNi2(PO4)4", "space_group": "C2/c", "property": "magnetic ground state among collinear orders", "method": {"name": "r²SCAN+U (U = 3 eV on Cu and 2.4 eV on Ni)", "program": "dft", "known_error": "On oxides and halides with a U in our tests, it told rightly whether a magnet has a net moment or is an antiferromagnet in 158 of 184, missed measured ordered moments by 0.3 μB on average, and gave an order to 10 of 11 that really have none. Its competing phases and elements may have used any of our builds. Put on one zero, their energies agreed within 0.13 meV per atom in nine of ten, but about one magnetic run in fifty ended in another state."}, "notes": ["The moments are spins alone, and a site's is that within a sphere whose radius is about 0.4 of its atom's shortest bond.", "A label such as O3 counts that element's sites, in the structure's order.", "In our tests on ten oxides and oxychlorides of divalent Cu, the gap in r²SCAN with a U missed measured ones by 0.4 eV on average, and was from 1.0 too narrow to 0.4 too wide.", "Where Cu is beyond divalent, the gap and the moments can be false: r²SCAN with a U gave both to LaCuO₃, whose films are paramagnetic metals (Wang et al., arXiv:2504.07369, 2025)."], "caution": "Some of these results are doubtful; see the notes after them.", "values": {"magnetic_order": "antiferromagnetic", "kind_of_order_is_decided_in_this_method": true, "net_moment_μB_per_formula_unit": 0.0, "site_moments_μB": {"Cu": [0.72, -0.72], "Ni": [1.69, -1.69], "O3": [0.03, -0.03], "O8": [0.05, -0.05]}, "list_of_orders": [{"order": "the ground state's order (spins opposed in all of the Cu–Ni pairs at 3.35 Å and none at 3.62 Å)", "energy_meV_per_magnetic_atom": -5.6}, {"order": "spins opposed in 3/4 of the Cu–Ni pairs at 3.35 Å and 1/4 at 3.62 Å", "energy_meV_per_magnetic_atom": -4.3}, {"order": "spins opposed in all of the Cu–Ni pairs at 3.35 Å, all at 3.62 Å and none of the Ni–Ni pairs at 6.45 Å", "energy_meV_per_magnetic_atom": -4.2}, {"order": "Cu opposed to Ni (spins opposed in all of the Cu–Ni pairs at 3.35 Å, all at 3.62 Å and none of the Ni–Ni pairs at 6.45 Å)", "energy_meV_per_magnetic_atom": -3.3}, {"order": "parallel spins", "energy_meV_per_magnetic_atom": 0}]}, "structure": {"cell": {"a": 17.856, "b": 4.799, "c": 16.811, "beta": 117.87}, "sites": [["Ca", "4e", 0, 0.2049, 0.25], ["Ca", "8f", 0.1552, 0.1948, 0.1386], ["Cu", "4c", 0.25, 0.25, 0], ["Ni", "8f", 0.0968, 0.2081, 0.4671], ["P", "8f", 0.0215, 0.3019, 0.6105], ["P", "8f", 0.2176, 0.2459, 0.3736], ["O", "8f", 0.0169, 0.3753, 0.1204], ["O", "8f", 0.0496, 0.1559, 0.6994], ["O", "8f", 0.0665, 0.2026, 0.9627], ["O", "8f", 0.0912, 0.2556, 0.5813], ["O", "8f", 0.1308, 0.2793, 0.3701], ["O", "8f", 0.217, 0.0669, 0.5478], ["O", "8f", 0.2181, 0.3366, 0.2876], ["O", "8f", 0.2507, 0.0556, 0.8994]], "relaxed_in": "r²SCAN+U (U = 3 eV on Cu and 2.4 eV on Ni)", "starting_structure": "a calculated one from the Open Quantum Materials Database"}, "ground_state": {"method": "r²SCAN+U", "program": "dft", "energy_above_hull_meV_per_atom": 0}, "notes_on_the_results": {"notes": ["By their coarse meshes of k-points, the list's energies can be several meV off.", "Spins are opposed in all of the Cu–Ni pairs at 3.35 Å and in none at 3.62 Å.", "This is the lowest state found from 18 collinear starts. The list's distances and energies, per Cu or Ni atom, are from rougher runs with fewer k-points, on the structure relaxed from parallel spins. With the full k-points, and relaxed only where that promised a gain, this state lies 5.6 meV per Cu or Ni atom below parallel spins. Relaxing this order promised next to no gain, so its structure is the one to which the parallel start relaxed. The list leaves out further states, from −4.2 up.", "The electrons with a U may settle in several states, and this is the lowest that a search found in this cell."]}}